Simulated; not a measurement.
{"formula": "Ba3SnP3", "space_group": "P2_1/c", "property": "phonon spectrum", "method": {"name": "harmonic phonons by finite displacements in r²SCAN+rVV10", "program": "The DFT code for the forces and phonopy 4.13 for the interpolation, with our own scripts for the force constants and sums", "known_error": "In our tests of r²SCAN on insulators without moments, the highest optical frequency at Γ, without any longitudinal shift, was typically 1.3% from the measured one (91 crystals) and the entropy at 298 K 1.2% (62), with nine in ten within about 6 and 4%, but one soft polar mode was 30% too low."}, "notes": ["The force constants are from frozen waves at 8 distinct wavevectors, on a superlattice that is at least 17 Å across.", "The LO–TO splitting is from Born charges and ε∞ found by perturbation theory with r²SCAN.", "The optical frequencies at Γ are without the shift of the longitudinal modes.", "The sums over the modes are given whether or not the crystal survives to each temperature, and leave out anharmonicity and thermal expansion.", "An instability between the calculated wavevectors could be missed, as could a weak one to a uniform strain.", "The Debye temperature is that of a Debye spectrum with the same mean frequency, and can lie far from the usual one, which rests on the sound waves.", "The dispersion's lines are in the reciprocal axes of the conventional cell, and run from Γ up to the wave that doubles the primitive cell. A point with * is interpolated, which is least sure for the lowest branches, and can make a real mode imaginary. At ζ = 0 the longitudinal modes have their shift for that direction.", "Wavevectors q are in the reciprocal axes of the conventional cell.", "The values leave out spin–orbit coupling."], "caution": "The crystal's structure or ground state is in some doubt; see the notes after the results.", "values": {"has_imaginary_modes": false, "highest_frequency_cm-1": 339, "optical_frequencies_at_gamma_cm-1": [37, 41, 43, 43, 45, 48, 50, 50, 53, 57, 58, 61, 62, 63, 66, 66, 67, 70, 72, 72, 76, 77, 79, 79, 81, 84, 85, 87, 87, 88, 93, 96, 97, 98, 100, 101, 106, 106, 111, 115, 115, 119, 123, 124, 126, 131, 136, 140, 143, 147, 147, 153, 153, 155, 160, 162, 164, 165, 175, 177, 180, 184, 186, 188, 196, 219, 224, 227, 231, 281, 292, 293, 298, 303, 306, 312, 315, 318, 319, 332, 332], "highest_longitudinal_frequency_at_gamma_cm-1": 339, "frequencies_at_zone_boundary_cm-1": {"q = (0, 1/2, 0)": [25, 25, 27, 27, 42, 42, 44, 44, 47, 47, 52, 52, 57, 57, 61, 61, 67, 67, 68, 68, 71, 71, 73, 73, 76, 76, 79, 79, 84, 84, 85, 85, 91, 91, 95, 95, 103, 103, 109, 109, 111, 111, 113, 113, 122, 122, 127, 127, 134, 134, 142, 142, 145, 145, 153, 153, 159, 159, 164, 164, 174, 174, 179, 179, 186, 186, 194, 194, 221, 221, 230, 230, 286, 286, 302, 302, 309, 309, 314, 314, 327, 327, 332, 332], "q = (1/2, 0, 0)": [32, 33, 37, 39, 43, 44, 46, 47, 51, 51, 56, 56, 56, 60, 60, 61, 64, 66, 66, 69, 70, 70, 71, 73, 74, 75, 75, 81, 82, 82, 85, 86, 90, 90, 92, 96, 99, 99, 102, 106, 108, 110, 113, 114, 116, 120, 122, 125, 127, 136, 139, 142, 148, 151, 155, 157, 158, 162, 165, 166, 167, 174, 179, 183, 184, 188, 194, 196, 221, 230, 230, 234, 293, 294, 298, 301, 301, 301, 314, 314, 315, 315, 332, 334], "q = (0, 0, 1/2)": [33, 33, 39, 39, 45, 45, 48, 48, 54, 54, 57, 57, 60, 60, 62, 62, 66, 66, 67, 67, 72, 72, 75, 75, 78, 78, 79, 79, 81, 81, 87, 87, 90, 90, 92, 92, 100, 100, 102, 102, 105, 105, 114, 114, 117, 117, 124, 124, 132, 132, 142, 142, 148, 148, 155, 155, 158, 158, 166, 166, 169, 169, 179, 179, 188, 188, 193, 193, 225, 225, 232, 232, 291, 291, 295, 295, 306, 306, 308, 308, 329, 329, 332, 332], "q = (1/2, 1/2, 0)": [33, 33, 37, 37, 45, 45, 48, 48, 50, 50, 56, 56, 57, 57, 61, 61, 64, 64, 68, 68, 70, 70, 75, 75, 77, 77, 79, 79, 80, 80, 85, 85, 89, 89, 92, 92, 95, 95, 108, 108, 108, 108, 111, 111, 119, 119, 125, 125, 132, 132, 141, 141, 150, 150, 155, 155, 159, 159, 166, 166, 172, 172, 180, 180, 186, 186, 197, 197, 223, 223, 231, 231, 293, 293, 296, 296, 306, 306, 314, 314, 315, 315, 333, 333], "q = (1/2, 0, 1/2)": [38, 38, 39, 39, 43, 43, 46, 46, 52, 52, 54, 54, 59, 59, 62, 62, 64, 64, 68, 68, 69, 69, 75, 75, 76, 76, 78, 78, 81, 81, 90, 90, 93, 93, 96, 96, 98, 98, 100, 100, 108, 108, 116, 116, 117, 117, 121, 121, 132, 132, 141, 141, 150, 150, 154, 154, 162, 162, 166, 166, 169, 169, 176, 176, 185, 185, 196, 196, 221, 221, 230, 230, 292, 292, 296, 296, 302, 302, 310, 310, 330, 330, 333, 333], "q = (1/2, 1/2, 1/2)": [38, 38, 40, 40, 46, 46, 46, 46, 52, 52, 54, 54, 60, 60, 60, 60, 63, 63, 68, 68, 68, 68, 76, 76, 77, 77, 79, 79, 82, 82, 89, 89, 92, 92, 96, 96, 97, 97, 101, 101, 110, 110, 114, 114, 119, 119, 120, 120, 133, 133, 144, 144, 147, 147, 154, 154, 163, 163, 165, 165, 169, 169, 175, 175, 187, 187, 195, 195, 222, 222, 229, 229, 288, 288, 300, 300, 304, 304, 308, 308, 331, 331, 332, 332], "q = (0, 1/2, 1/2)": [39, 39, 41, 41, 46, 46, 47, 47, 53, 53, 54, 54, 59, 59, 60, 60, 67, 67, 70, 70, 73, 73, 76, 76, 78, 78, 78, 78, 86, 86, 87, 87, 89, 89, 90, 90, 96, 96, 105, 105, 109, 109, 112, 112, 116, 116, 125, 125, 132, 132, 142, 142, 148, 148, 157, 157, 158, 158, 167, 167, 168, 168, 180, 180, 187, 187, 192, 192, 224, 224, 230, 230, 290, 290, 296, 296, 307, 307, 308, 308, 330, 330, 331, 331]}, "dispersion_cm-1": {"(ζ, 0, 0)": {"ζ = 0": [0, 0, 0, 37, 41, 43, 44, 45, 48, 50, 50, 53, 57, 58, 61, 62, 63, 65, 67, 68, 70, 72, 72, 76, 77, 79, 79, 81, 84, 85, 87, 87, 88, 93, 96, 97, 98, 100, 105, 106, 107, 111, 115, 117, 119, 123, 124, 126, 131, 136, 140, 147, 147, 147, 153, 155, 160, 160, 162, 164, 165, 177, 180, 184, 186, 186, 196, 198, 224, 227, 231, 236, 292, 293, 296, 298, 303, 306, 312, 315, 318, 322, 332, 332], "ζ = 1/4*": [21, 23, 37, 37, 39, 42, 46, 47, 48, 51, 53, 54, 55, 56, 61, 62, 62, 65, 67, 68, 70, 70, 71, 75, 76, 78, 80, 80, 82, 83, 85, 89, 89, 94, 95, 96, 99, 100, 106, 106, 107, 109, 114, 114, 119, 119, 123, 128, 129, 136, 139, 144, 148, 150, 154, 157, 159, 162, 163, 165, 165, 177, 179, 183, 185, 186, 195, 197, 223, 228, 230, 235, 293, 294, 297, 298, 303, 304, 313, 315, 316, 319, 332, 333], "ζ = 1/2": [32, 33, 37, 39, 43, 44, 46, 47, 51, 51, 56, 56, 56, 60, 60, 61, 64, 66, 66, 69, 70, 70, 71, 73, 74, 75, 75, 81, 82, 82, 85, 86, 90, 90, 92, 96, 99, 99, 102, 106, 108, 110, 113, 114, 116, 120, 122, 125, 127, 136, 139, 142, 148, 151, 155, 157, 158, 162, 165, 166, 167, 174, 179, 183, 184, 188, 194, 196, 221, 230, 230, 234, 293, 294, 298, 301, 301, 301, 314, 314, 315, 315, 332, 334]}, "(0, ζ, 0)": {"ζ = 0": [0, 0, 0, 37, 41, 43, 45, 45, 48, 50, 50, 53, 57, 58, 61, 62, 63, 66, 66, 70, 71, 72, 72, 76, 77, 79, 79, 83, 84, 85, 87, 87, 88, 96, 96, 97, 98, 101, 105, 106, 110, 111, 115, 116, 119, 123, 124, 131, 131, 136, 140, 143, 147, 149, 153, 153, 155, 161, 164, 165, 172, 175, 177, 180, 186, 188, 193, 196, 219, 225, 227, 231, 281, 292, 298, 303, 306, 312, 315, 318, 319, 331, 332, 332], "ζ = 1/4*": [13, 14, 24, 34, 37, 43, 44, 45, 47, 48, 50, 56, 57, 58, 60, 63, 64, 66, 66, 68, 72, 72, 74, 74, 76, 77, 80, 80, 82, 84, 85, 88, 89, 93, 94, 97, 102, 105, 106, 107, 107, 113, 114, 114, 120, 122, 125, 130, 132, 135, 140, 143, 145, 148, 153, 154, 156, 161, 164, 165, 173, 176, 178, 179, 186, 187, 194, 195, 219, 223, 228, 230, 282, 290, 300, 303, 307, 311, 315, 315, 323, 330, 332, 332], "ζ = 1/2": [25, 25, 27, 27, 42, 42, 44, 44, 47, 47, 52, 52, 57, 57, 61, 61, 67, 67, 68, 68, 71, 71, 73, 73, 76, 76, 79, 79, 84, 84, 85, 85, 91, 91, 95, 95, 103, 103, 109, 109, 111, 111, 113, 113, 122, 122, 127, 127, 134, 134, 142, 142, 145, 145, 153, 153, 159, 159, 164, 164, 174, 174, 179, 179, 186, 186, 194, 194, 221, 221, 230, 230, 286, 286, 302, 302, 309, 309, 314, 314, 327, 327, 332, 332]}, "(0, 0, ζ)": {"ζ = 0": [0, 0, 0, 37, 41, 43, 43, 45, 50, 50, 50, 53, 57, 58, 61, 62, 63, 65, 66, 67, 70, 72, 72, 76, 77, 79, 79, 81, 84, 85, 87, 87, 88, 93, 96, 97, 98, 100, 101, 105, 106, 111, 115, 119, 120, 123, 124, 126, 131, 136, 140, 144, 147, 147, 153, 155, 155, 160, 162, 164, 165, 177, 180, 184, 186, 187, 196, 202, 224, 227, 231, 237, 281, 292, 293, 298, 303, 306, 315, 317, 318, 332, 332, 335], "ζ = 1/4*": [21, 24, 39, 40, 42, 43, 45, 49, 52, 52, 53, 54, 55, 58, 60, 61, 62, 66, 67, 67, 69, 71, 72, 75, 76, 77, 78, 80, 82, 84, 87, 87, 91, 91, 94, 96, 99, 99, 103, 103, 108, 111, 112, 115, 119, 120, 125, 127, 130, 133, 141, 145, 146, 147, 155, 155, 156, 160, 161, 166, 168, 176, 178, 179, 185, 191, 193, 198, 225, 226, 231, 235, 284, 293, 294, 297, 303, 306, 309, 315, 324, 331, 333, 334], "ζ = 1/2": [33, 33, 39, 39, 45, 45, 48, 48, 54, 54, 57, 57, 60, 60, 62, 62, 66, 66, 67, 67, 72, 72, 75, 75, 78, 78, 79, 79, 81, 81, 87, 87, 90, 90, 92, 92, 100, 100, 102, 102, 105, 105, 114, 114, 117, 117, 124, 124, 132, 132, 142, 142, 148, 148, 155, 155, 158, 158, 166, 166, 169, 169, 179, 179, 188, 188, 193, 193, 225, 225, 232, 232, 291, 291, 295, 295, 306, 306, 308, 308, 329, 329, 332, 332]}}, "density_of_states": {"bin_width_cm-1": 20, "percent_of_modes": [0, 4, 13, 16, 12, 10, 6, 8, 8, 5, 0, 5, 0, 0, 4, 6, 4]}, "mean_frequency_cm-1": 138, "mean_frequency_by_element_cm-1": {"Ba": 76, "Sn": 131, "P": 201}, "debye_temperature_of_the_mean_frequency_K": 264, "widest_gap_cm-1": 35, "branch_groups": [{"branches": 68, "range_cm-1": [0, 202], "kinetic_energy_percent": {"Ba": 53, "P": 32, "Sn": 15}}, {"branches": 4, "range_cm-1": [219, 246], "kinetic_energy_percent": {"P": 92}}, {"branches": 12, "range_cm-1": [281, 339], "kinetic_energy_percent": {"P": 87, "Sn": 12}}], "zero_point_energy_meV_per_atom": 25.6, "vibrational_free_energy_meV_per_atom": {"50 K": 24, "100 K": 18, "200 K": -8, "298 K": -44, "600 K": -201, "1000 K": -468}, "vibrational_entropy_J_per_K_mol_atoms": {"50 K": 7.0, "100 K": 17.1, "200 K": 31.3, "298 K": 40.6, "600 K": 57.6, "1000 K": 70.2}, "isochoric_heat_capacity_J_per_K_mol_atoms": {"50 K": 11.0, "100 K": 18.0, "200 K": 22.5, "298 K": 23.8, "600 K": 24.6, "1000 K": 24.8}, "isochoric_specific_heat_at_298_K_J_per_g_K": 0.267, "mean_on_site_force_constant_N_per_m": {"Ba": 56, "Sn": 162, "P": 86}, "rms_displacement_along_one_axis_at_298_K_Å": {"Ba": 0.123, "Sn": 0.094, "P": 0.115}, "rms_displacement_along_one_axis_at_0_K_Å": {"Ba": 0.044, "Sn": 0.038, "P": 0.058}, "rms_displacement_by_axis_at_298_K_Å": {"Ba": {"a": 0.128, "b": 0.125, "c": 0.119}, "Sn": {"a": 0.098, "b": 0.093, "c": 0.089}, "P": {"a": 0.124, "b": 0.116, "c": 0.105}}}, "structure": {"cell": {"a": 8.819, "b": 12.697, "c": 8.625, "beta": 114.23}, "sites": [["Ba", "4e", 0.0001, 0.1648, 0.0088], ["Ba", "4e", 0.2321, 0.5696, 0.2016], ["Ba", "4e", 0.4396, 0.2053, 0.821], ["Sn", "4e", 0.3354, 0.5062, 0.8616], ["P", "4e", 0.1664, 0.1322, 0.433], ["P", "4e", 0.2574, 0.6972, 0.8749], ["P", "4e", 0.3407, 0.0314, 0.0806]], "relaxed_in": "r²SCAN+rVV10", "starting_structure": "a calculated one from the Materials Project"}, "ground_state": {"method": "r²SCAN+rVV10", "program": "dft", "energy_above_hull_meV_per_atom": 0, "magnetic_order": "none"}, "notes_on_the_results": {"notes": ["The zone's boundary is listed only where a wave doubles the cell. The softest mode there has 73% of its kinetic energy on Ba, 15% on Sn and 12% on P, and moves the atoms mostly along c. Ba moves furthest.", "The remaining notes are on the crystal's structure and ground state.", "At its size, the gap in r²SCAN+rVV10 is typically 20 to 40% too narrow, by our tests, and can be under half the real one."]}, "run_times": {"this_property": ["r²SCAN+rVV10 single point, 190 runs: from 21 s (28 atoms, 32 k-points) to 68 s (56 atoms, 16 k-points) on 16 vCPUs, summing to 2.2 h.", "r²SCAN DFPT permittivity and Born charges with their ground state (28 atoms, 32 k-points, further k-points of its own for the field's response): 4.8 min on 16 vCPUs (AMD EPYC).", "phonopy, phonon spectrum and thermal properties from given force constants (28 atoms): 6 s on 4 vCPUs (AMD EPYC).", "phonopy, phonon density of states from given force constants (28 atoms): 3 s on 4 vCPUs (AMD EPYC).", "phonopy, phonon dispersion from given force constants (28 atoms): 2 s on 4 vCPUs (AMD EPYC).", "Together these used 37 vCPU-hours."]}}